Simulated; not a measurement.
{"formula": "CuGe3Se4", "space_group": "Pmn2_1", "property": "relaxed structure and formation energy", "method": {"name": "r²SCAN", "program": "dft", "known_error": "On compounds other than oxides and halides in our tests, it missed measured formation enthalpies by 0.06 eV per atom and volumes by 1.6% on average. Its competing phases and elements may have used any of our builds. Put on one zero, their energies agreed within 0.13 meV per atom in nine of ten, but about one magnetic run in fifty ended in another state."}, "notes": ["A learned potential took the relaxation's first steps, and DFT finished it. No distortion of lower symmetry was looked for, except any that an order of spins or orbitals brings, so the crystal may be unstable against one.", "The hull is built from a list of measured and predicted phases of these elements, in the same method. Most of those were relaxed by a learned potential and then loosely by DFT, which in a few left the potential's cell as it was.", "In our tests the cohesive energies of 22 transition metals missed by 0.4 eV per atom on average, and a compound carries its elements' errors in proportion.", "The states at the Fermi level are averaged over about 0.1 eV.", "A label such as Ge1 counts that element's sites, in the structure's order.", "The formation energy is relative to fcc Cu, diamond Ge and trigonal Se.", "Our list of phases has no other structure of this formula, so none was compared."], "values": {"formation_energy_eV_per_atom": -0.139, "energy_above_hull_meV_per_atom": 124, "cohesive_energy_eV_per_atom": 3.34, "band_gap_eV": 0.0, "states_at_fermi_level_per_eV_per_atom": 0.2, "unenhanced_sommerfeld_coefficient_mJ_per_K2_per_mol_of_atoms": 0.46, "density_g_per_cm3": 5.4, "volume_Å3_per_atom": 22.96, "magnetic_order": "none", "dimensions_of_bonding": 3, "is_polar": true, "nearest_neighbours_Å": {"Cu–Se": 2.39, "Ge–Se": 2.51}, "neighbours": {"Cu": "4 Se (1 at 2.39, 1 at 2.41 and 2 at 2.52 Å) [CuSe₄, with angles of 101, 102, 114 and 136°]", "Ge1": "4 Se (1 at 2.61, 1 at 2.62 and 2 at 2.87 Å) [GeSe₄, with angles of 97, 99, 100 and 153°; 2 more Se at 3.35 to 3.43 Å]", "Ge2": "4 Se at 2.51 to 2.65 Å [GeSe₄, with angles of 94 to 152°]", "Se1": "1 Cu at 2.39 Å and 3 Ge (1 at 2.62 and 2 at 2.64 Å)", "Se2": "1 Cu at 2.41 Å and 3 Ge (1 at 2.61 and 2 at 2.65 Å)", "Se3": "3 Ge (1 at 2.51, 1 at 2.54 and 1 at 2.87 Å) and 1 Cu at 2.52 Å"}, "shortest_distances_of_other_pairs_Å": {"Cu–Ge": 3.53, "Ge–Ge": 3.83}, "lowest_mixture_of_other_formulas": [{"formula": "GeSe2", "space_group": "P2_1/c", "share_of_atoms": 0.487, "formation_energy_eV_per_atom": -0.317, "structure_is_from": "the Materials Project"}, {"formula": "Cu5Ge2Se7", "space_group": "C2", "share_of_atoms": 0.35, "formation_energy_eV_per_atom": -0.311, "structure_is_by_analogy": true}, {"formula": "Ge", "share_of_atoms": 0.163}], "energy_above_that_mixture_meV_per_atom": 124}, "measured": ["Measured on CuGe3Se4 (phase not stated): formation enthalpy -0.319 eV/atom (298 K, EMF).", "Measured on CuGe3Se4 (phase not stated): formation enthalpy -246 kJ/mol (298 K, EMF)."], "structure": {"cell": {"a": 10.267, "b": 6.008, "c": 5.955}, "sites": [["Cu", "2a", 0, 0.1753, 0], ["Ge", "2a", 0, 0.799, 0.455], ["Ge", "4b", 0.2504, 0.2998, 0.4666], ["Se", "2a", 0, 0.2318, 0.3969], ["Se", "2a", 0, 0.7893, 0.8929], ["Se", "4b", 0.2279, 0.2912, 0.8916]], "relaxed_in": "r²SCAN", "before_relaxation": {"source": "a calculated one from the Alexandria database", "space_group": "Pmn2_1", "cell": {"a": 10.513, "b": 5.857, "c": 5.939}, "sites": [["Cu", "2a", 0, 0.1838, 0], ["Ge", "2a", 0, 0.7876, 0.4568], ["Ge", "4b", 0.2499, 0.2897, 0.4653], ["Se", "2a", 0, 0.2384, 0.4032], ["Se", "2a", 0, 0.781, 0.8982], ["Se", "4b", 0.2311, 0.2774, 0.9]]}}, "notes_on_the_results": {"notes": ["Through its 4 Se, Cu shares corners with 12 Ge. Through its 4 Se, each Ge shares corners with 4 Cu and 8 Ge (Ge–Se–Ge 93 to 154°).", "No lower state came from starting with parallel spins.", "Its electrons could fill whole bands, but these overlap the next by at least 1.06 eV."]}, "run_times": {"relaxation_and_ground_state": ["The learned potential PET-MAD, first guess at the structure, which DFT may not use (16 atoms): 15 s on 4 vCPUs (AMD EPYC).", "r²SCAN single point, 2 runs (16 atoms): 31 s (90 k-points, light settings) and 43 s (36 k-points, spin-polarised) on 4 vCPUs (AMD EPYC).", "r²SCAN single point, 3 runs (16 atoms): from 14 s (90 k-points, spin-polarised, light settings) to 21 s (240 k-points) on 16 vCPUs (AMD EPYC), summing to 51 s.", "r²SCAN relaxation (16 atoms, 120 k-points, 10 steps): 53 s on 16 vCPUs (AMD EPYC).", "r²SCAN single point with band energies (16 atoms, 120 k-points, bands at 150 k-points): 42 s on 16 vCPUs (AMD EPYC).", "Together these used 45 vCPU-minutes."]}}